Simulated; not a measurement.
{"formula": "BiVO4", "space_group": "Pnna", "property": "Bader charges", "method": {"name": "r²SCAN, with Bader's analysis of the density", "program": "our DFT code", "known_error": "In our tests on over 100 crystals, our DFT code's and VASP's mean charges of an element differed by 0.01 e in the median, and by about 0.3 e at most, in perchlorates, where our DFT code's match a calculation with all the electrons."}, "notes": ["Sites are numbered by element in the order of the structure's list, and are given only where an element's atoms differ by 0.05 e or more.", "A Bader charge is not an oxidation state: in a salt it's usually smaller, and in an alloy it also counts how the atoms share the space.", "Our own script averages the atoms' charges, and gives any maximum of the density on a bond between two like atoms of a non-metal or metalloid to those atoms.", "The values leave out spin–orbit coupling."], "values": {"mean_charges_e": {"Bi": 2.02, "V": 2.32, "O": -1.08}, "charges_of_unlike_sites_e": {"O1": -1.17, "O2": -0.99}, "mean_basin_volumes_Å3": {"Bi": 18.9, "V": 6.7, "O": 13.1}}, "structure": {"cell": {"a": 5.753, "b": 11.062, "c": 4.89}, "sites": [["Bi", "4c", 0.25, 0, 0.2215], ["V", "4d", 0.6735, 0.25, 0.25], ["O", "8e", 0.085, 0.1022, 0.9019], ["O", "8e", 0.1484, 0.6969, -0.0092]], "relaxed_in": "r²SCAN", "starting_structure": "a guess, made by putting other elements into a known structure and scaling its cell"}, "ground_state": {"method": "r²SCAN", "program": "our DFT code", "energy_above_hull_meV_per_atom": 61, "magnetic_order": "none"}, "notes_on_the_results": {"notes": ["The remaining notes are on the crystal's structure and ground state.", "The crystal lies 61 meV per atom above another structure of this formula, one from the Materials Project in space group I4_1/a.", "Without spin–orbit coupling, a wide gap in r²SCAN of an oxide of Bi is typically within about 10% of the measured edge of absorption."]}, "run_times": {"this_property": ["Our DFT code, r²SCAN single point with Bader charges (24 atoms, 120 k-points): 43 s on 4 vCPUs (AMD EPYC)."]}}